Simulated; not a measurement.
{"formula": "K2NiAs2", "space_group": "Cmcm", "property": "Bader charges", "method": {"name": "r²SCAN+rVV10, with Bader's analysis of the density", "program": "our DFT code", "known_error": "In our tests on over 100 crystals, our DFT code's and VASP's mean charges of an element differed by 0.01 e in the median, and by about 0.3 e at most, in perchlorates, where our DFT code's match a calculation with all the electrons."}, "notes": ["A Bader charge is not an oxidation state: in a salt it's usually smaller, and in an alloy it also counts how the atoms share the space.", "Our own script averages the atoms' charges, and gives any maximum of the density on a bond between two like atoms of a non-metal or metalloid to those atoms."], "caution": "The crystal's structure or ground state is in some doubt; see the notes after the results.", "structure": {"cell": {"a": 6.54, "b": 13.788, "c": 5.689}, "sites": [["K", "4c", 0, 0.2073, 0.25], ["K", "4c", 0, 0.5914, 0.25], ["Ni", "4a", 0, 0, 0], ["As", "8g", 0.185, 0.8978, 0.25]], "relaxed_in": "r²SCAN+rVV10", "starting_structure": "a measured one from the Crystallography Open Database"}, "values": {"mean_charges_e": {"K": 0.76, "Ni": -0.01, "As": -0.75}, "mean_basin_volumes_Å3": {"K": 22.0, "Ni": 15.8, "As": 34.2}}, "ground_state": {"method": "r²SCAN+rVV10", "program": "our DFT code", "energy_above_hull_meV_per_atom": 0, "magnetic_order": "none"}, "notes_on_the_results": {"notes": ["The remaining notes are on the crystal's structure and ground state.", "In r²SCAN+rVV10, a gap as narrow as this crystal's is often half the real one, or less."]}, "run_times": {"this_property": ["Our DFT code, r²SCAN+rVV10 single point with Bader charges (10 atoms, 160 k-points): 31 s on 4 vCPUs (AMD EPYC)."]}}